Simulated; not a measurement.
{"formula": "SeO2", "space_group": "P4_12_12", "property": "large polarons", "method": {"name": "r²SCAN, by Fröhlich's model and Feynman's solution of it, from the band masses, the Born charges and the vibrations at Γ", "program": "dft", "known_error": "In our tests on six simple semiconductors and halides, the electrons' coupling lay within 20% of the value that follows from measurements in five (listed by Devreese, arXiv:cond-mat/0004497) and was half of it in CuCl (whose measured phonon we took from memory), and holes, edges of d or f bands and compounds of Pb, Bi or Po weren't tested."}, "notes": ["The remaining notes are on the crystal's structure and ground state.", "The gap in r²SCAN is typically 20 to 30% too narrow, by our tests."], "caution": "Some of these results are doubtful; see the notes after them.", "values": {"electron_frohlich_coupling": null, "electron_polaron_binding_meV": null, "electron_polaron_mass_m_e": null, "hole_frohlich_coupling": null, "hole_polaron_binding_meV": null, "hole_polaron_mass_m_e": null, "mean_longitudinal_polar_phonon_meV": null}, "structure": {"cell": {"a": 4.967, "c": 7.152}, "sites": [["Se", "4a", 0.0624, 0.0624, 0], ["O", "8b", 0.1452, 0.253, 0.183]], "relaxed_in": "r²SCAN", "starting_structure": "a calculated one from the Alexandria database"}, "ground_state": {"method": "r²SCAN", "program": "dft", "energy_above_hull_meV_per_atom": 57, "magnetic_order": "none"}, "notes_on_the_results": {"notes": ["A vibration at Γ is imaginary, at 87i cm⁻¹, so the crystal would distort. That vibration's kinetic energy is 86% Se and 14% O. The model can't be solved with that vibration. ε∞, which doesn't depend on the vibrations, is 4.57.", "The remaining notes are on the crystal's structure and ground state.", "The crystal lies 57 meV per atom above another structure of this formula, a measured one (COD 9008418) in space group P4_2/mbc, whose strongest bonds, judged by their lengths, form chains."]}, "run_times": {"this_property": ["r²SCAN DFPT Γ-point phonons, permittivity and Born charges with their ground state (12 atoms, 96 k-points, further k-points of its own for the field's response): 40 s on 16 vCPUs (Intel Xeon).", "r²SCAN single point with band energies (12 atoms, 64 k-points, bands at 49 k-points): 26 s on 4 vCPUs (Intel Xeon).", "Together these used 12 vCPU-minutes."]}}